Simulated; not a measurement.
{"formula": "FeGaTeO6", "space_group": "P-31c", "property": "band gap and magnetic moments under pressure", "method": {"name": "r²SCAN+U (U = 2.5 eV on Fe), from cells of slightly less and more volume with the shape and atoms relaxed, at 0 K", "program": "dft", "known_error": "In our tests of r²SCAN on nine mostly stiff crystals without moments, the gap's dE/d ln V was on average 1.0 eV from the measured one and its dE/dP 7 meV per GPa, though a soft crystal's error per GPa can be many times that, and those tests say nothing of a magnet's slopes."}, "notes": ["The slopes leave out spin–orbit coupling, which can change them.", "The remaining notes are on the crystal's structure and ground state.", "In our tests on oxides, the gap in r²SCAN with a U missed measured ones by 0.5 eV on average, and was about as often too wide as too narrow.", "r²SCAN+U can choose the wrong magnetic order, or give one to a crystal that really has none."], "structure": {"cell": {"a": 5.005, "c": 8.782}, "sites": [["Fe", "2b", 0, 0, 0], ["Ga", "2c", "1/3", "2/3", 0.25], ["Te", "2d", "2/3", "1/3", 0.25], ["O", "12i", 0.0073, 0.3476, 0.6303]], "relaxed_in": "r²SCAN+U (U = 2.5 eV on Fe)", "starting_structure": "a calculated one from the Alexandria database"}, "values": {"gap_slope_with_pressure_meV_per_GPa": 20.4, "gap_slope_with_log_volume_eV": -3.76, "least_direct_gap_slope_with_log_volume_eV": -3.76, "log_moment_slope_with_log_volume": 0.0, "hydrostatic_bulk_modulus_GPa": 184}, "ground_state": {"method": "r²SCAN+U", "program": "dft", "energy_above_hull_meV_per_atom": 71, "band_gap_eV": 2.4, "band_gap_with_spin_orbit_eV": 2.4, "magnetic_order": "antiferromagnetic"}, "notes_on_the_results": {"notes": ["With 2% less and more volume (steps of 0.02 in ln V), and the shape and atoms relaxed, in the same magnetic order, the pressure changes by +3.85 and −3.51 GPa, which is a bulk modulus of 184 GPa. Each 1% of volume changes a by 0.25% and c by 0.51%.", "The r²SCAN+U gap changes by +74 meV when squeezed and by −77 meV when stretched, so dE/d ln V is −3.76 eV and dE/dP is 20.4 meV per GPa.", "The gap stays direct, so the least direct gap has nearly the same slope.", "The integral of the spin density's size, which is 0.54 μB per atom, changes by −0.01% when squeezed and by +0.01% when stretched, so d ln m/d ln V is 0.00."]}, "run_times": {"this_property": ["r²SCAN+U relaxation in a fixed cell, 5 runs (18 atoms, 320 k-points, spin-polarised): from 20 s (2 steps) to 34 s (4 steps) on 16 vCPUs (AMD EPYC), summing to 2.2 min.", "r²SCAN+U single point with band energies, 3 runs (18 atoms, 320 k-points, bands at 31 k-points, spin-polarised): 15 to 18 s each on 16 vCPUs (AMD EPYC), summing to 49 s.", "Together these used 49 vCPU-minutes."]}}